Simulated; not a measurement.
{"material": "amorphous Ti₅₄Nb₂₈Ta₁₈ oxide", "family": "optical oxide films and glasses", "design": {"base": "Ti", "second": "Ta", "second_percent": 18, "third": "Nb", "third_percent": 28, "fourth": null, "fourth_percent": 0}, "nominal_atomic_percent": {"Nb": 8.67, "O": 69.04, "Ta": 5.57, "Ti": 16.72}, "method": "One cell of this glass, which learned potentials quenched from the melt and DFT then relaxed. One cell's values scatter about the glass's. Springs kept the hot anions from pairing. So fast a quench leaves more disorder than a real glass has, and the composition may really crystallise or unmix. VASP then calculated the cells in r²SCAN+rVV10 at one k-point, without spin. A cell counts as relaxed if no force is over 0.15 eV/Å. A learned potential proposes how the ions follow a strain or a field, and directions in which it slides are pinned. That can leave one cell's modulus a fifth too high. The moduli are Voigt's averages, an upper bound. Neighbours are counted within 1.32 times the cation's usual distance to its three nearest anions, and their means are over the cations. The mean bond length averages each kind of bond's median. The formation energy is from the elements' crystals and molecules, whose runs had their own cutoff and k-meshes, with no correction. The electrons' responses are plain r²SCAN's. The spectrum is of independent electrons on a finer mesh, with the empty bands raised by HSE06's shift. Tauc's line is fitted where α is 30,000 to 200,000 per cm, and no gap is given where it ends well below the cells' lowest transitions. The index is at 633 nm, from ε∞ in a finite field, with that spectrum's dispersion.", "check_against_measurements": {"summary": "Against measurements on dense films and bulk glasses of oxides and oxynitrides, this method's mean error, and its root-mean-square error in a change, were: density 1% low and 5% (45 cases); Young's modulus 18% low and 21% (29 cases); index 1% high and 3% (34 cases); dielectric constant κ 3% low and 37% (76 cases); Tauc gap 13% low and 23% (31 cases, and 1 with no value). Over amorphous materials of all sorts, they were 1% high and 2% for 50 bond lengths, and 1% high and 13% for 53 coordination numbers. No formation energy or thermal conductivity was compared.", "properties": {"density": {"bar": "met", "least_change_taken_as_resolved": "12%"}, "Young's modulus": {"bar": "missed, with an error in a change of 21% (23% among films), against a bar of 11% and 64% for predicting no change", "least_change_taken_as_resolved": "26%"}, "refractive index": {"bar": "missed, with an error in a change of 4.1% among films, against a bar of 3.5% and 19% for predicting no change", "least_change_taken_as_resolved": "7%"}, "dielectric constant κ": {"bar": "missed, with an error in a change of 37% (45% among films), against a bar of 15% and 90% for predicting no change", "least_change_taken_as_resolved": "57%"}, "Tauc gap": {"bar": "missed, with an error in a change of 23%, against a bar of 9% and 39% for predicting no change", "least_change_taken_as_resolved": "26%"}, "mean bond length": {"bar": "missed, with an error in a change of 2.7% among films, against a bar of 2% and 22% for predicting no change", "least_change_taken_as_resolved": "4%"}, "mean coordination number": {"bar": "missed, with an error in a change of 13% (15% among films), against a bar of 10% and 69% for predicting no change", "least_change_taken_as_resolved": "17%"}}}, "atoms_in_the_cell": {"Nb": 8, "O": 67, "Ta": 6, "Ti": 16}, "density_g_per_cm3": 4.893, "youngs_modulus_gpa": 92.283, "mean_coordination": 5.567, "mean_bond_length_angstrom": 1.929, "formation_energy_ev_per_atom": -3.09, "static_dielectric_constant": 25.973, "refractive_index": 2.277, "tauc_gap_ev": 4.037, "bulk_modulus_gpa": 78.676, "shear_modulus_gpa": 35.371, "electronic_dielectric_constant": 4.901, "hse06_gap_between_levels_at_gamma_ev": 4.132, "failures": [], "structure_from_the_learned_potential": {"cubic_cell_side_angstrom": 10.769, "positions_angstrom": {"Nb": [[1.929, 2.324, 9.71], [6.595, 9.621, 10.266], [2.371, 1.95, 4.574], [2.297, 6.525, 0.511], [7.698, 3.33, 4.271], [8.618, 9.229, 5.4], [2.451, 7.807, 6.57], [8.587, 6.608, 7.499]], "O": [[4.005, 7.641, 7.485], [9.868, 4.982, 7.833], [8.249, 3.322, 6.109], [3.077, 0.75, 10.479], [7.027, 9.745, 1.309], [7.848, 8.25, 6.78], [6.409, 2.032, 4.097], [3.791, 6.532, 5.01], [1.828, 9.914, 1.092], [1.995, 4.013, 8.826], [10.618, 2.536, 9.388], [4.093, 6.091, 1.368], [6.198, 8.147, 9.073], [0.844, 2.284, 3.459], [0.499, 6.019, 0.039], [5.765, 3.798, 9.181], [3.797, 9.778, 8.859], [6.075, 7.3, 3.102], [5.732, 9.936, 3.954], [1.641, 0.722, 8.518], [3.792, 6.059, 9.642], [1.309, 2.021, 0.789], [8.983, 2.402, 3.326], [5.923, 3.682, 1.095], [7.738, 0.068, 5.489], [10.33, 9.595, 5.95], [4.068, 1.307, 4.928], [9.157, 7.196, 9.175], [2.174, 8.694, 4.933], [1.638, 7.325, 2.066], [0.548, 5.203, 4.242], [9.813, 0.877, 7.781], [1.446, 0.9, 5.85], [2.754, 3.667, 5.22], [1.567, 6.187, 6.775], [0.137, 3.332, 6.316], [3.521, 3.423, 10.702], [3.669, 2.181, 8.442], [3.779, 8.47, 2.775], [4.558, 4.762, 3.411], [8.313, 10.147, 9.496], [4.604, 0.266, 1.745], [2.109, 4.789, 1.703], [9.752, 8.406, 0.557], [4.527, 4.522, 7.215], [2.406, 0.194, 3.269], [3.383, 2.534, 2.563], [7.124, 5.57, 7.599], [4.927, 8.778, 0.289], [7.97, 3.075, 8.497], [5.024, 10.378, 6.717], [5.898, 1.875, 7.013], [8.425, 8.27, 3.831], [2.414, 8.097, 10.154], [7.76, 5.033, 3.422], [9.611, 6.462, 5.884], [0.165, 9.395, 3.075], [7.636, 6.938, 1.026], [9.758, 6.444, 2.198], [6.068, 4.264, 5.413], [1.513, 9.09, 7.637], [9.806, 0.681, 1.195], [8.433, 4.815, 10.568], [10.296, 4.003, 1.694], [0.157, 10.349, 10.017], [5.865, 0.456, 9.61], [8.119, 1.876, 10.729]], "Ta": [[10.68, 9.779, 1.275], [6.471, 3.67, 7.248], [9.338, 6.508, 0.202], [5.79, 0.498, 5.23], [9.477, 0.815, 9.733], [7.171, 3.464, 10.469]], "Ti": [[0.573, 10.728, 7.08], [7.909, 6.762, 2.814], [4.068, 4.044, 1.655], [5.348, 9.496, 2.171], [10.452, 2.32, 2.132], [2.922, 0.997, 1.616], [2.197, 10.023, 9.752], [9.758, 3.172, 7.714], [3.813, 4.317, 8.953], [2.049, 9.142, 3.196], [0.208, 5.174, 6.049], [4.699, 0.691, 8.211], [4.228, 4.772, 5.3], [4.394, 7.925, 9.338], [4.44, 6.701, 3.149], [0.514, 5.351, 2.473]]}}, "structure_relaxed_by_dft": {"cubic_cell_side_angstrom": 10.756, "positions_angstrom": {"Nb": [[1.898, 2.326, 9.701], [6.6, 9.615, 10.268], [2.366, 1.949, 4.546], [2.321, 6.487, 0.481], [7.662, 3.333, 4.264], [8.604, 9.215, 5.395], [2.473, 7.796, 6.546], [8.565, 6.6, 7.49]], "O": [[4.021, 7.628, 7.482], [9.834, 4.962, 7.805], [8.231, 3.307, 6.102], [3.083, 0.755, 10.449], [7.054, 9.746, 1.319], [7.81, 8.225, 6.755], [6.381, 2.018, 4.109], [3.786, 6.55, 5.009], [1.834, 9.897, 1.071], [1.974, 4.037, 8.859], [10.605, 2.539, 9.369], [4.109, 6.071, 1.36], [6.222, 8.128, 9.072], [0.826, 2.304, 3.445], [0.507, 6.012, 0.044], [5.746, 3.767, 9.178], [3.807, 9.749, 8.879], [6.051, 7.331, 3.05], [5.742, 9.913, 3.983], [1.652, 0.724, 8.501], [3.789, 6.047, 9.642], [1.304, 2.012, 0.787], [8.948, 2.429, 3.306], [5.922, 3.672, 1.119], [7.729, 0.073, 5.53], [10.317, 9.554, 5.966], [4.038, 1.256, 4.938], [9.178, 7.184, 9.149], [2.193, 8.709, 4.922], [1.663, 7.3, 2.065], [0.579, 5.237, 4.237], [9.818, 0.898, 7.751], [1.422, 0.908, 5.827], [2.762, 3.659, 5.214], [1.568, 6.188, 6.777], [0.14, 3.336, 6.281], [3.519, 3.419, 10.712], [3.648, 2.226, 8.439], [3.784, 8.475, 2.749], [4.536, 4.773, 3.416], [8.293, 10.16, 9.452], [4.619, 0.26, 1.756], [2.111, 4.778, 1.704], [9.692, 8.397, 0.545], [4.513, 4.538, 7.215], [2.377, 0.199, 3.25], [3.374, 2.524, 2.572], [7.108, 5.543, 7.611], [4.952, 8.776, 0.295], [7.956, 3.028, 8.497], [5.006, 10.356, 6.761], [5.864, 1.874, 7.009], [8.403, 8.286, 3.802], [2.425, 8.081, 10.158], [7.725, 5.052, 3.431], [9.584, 6.463, 5.865], [0.167, 9.359, 3.053], [7.613, 6.92, 1.006], [9.743, 6.45, 2.183], [6.052, 4.258, 5.41], [1.557, 9.081, 7.635], [9.797, 0.673, 1.185], [8.409, 4.804, 10.54], [10.287, 4.019, 1.669], [0.155, 10.319, 9.99], [5.853, 0.472, 9.62], [8.126, 1.869, 10.75]], "Ta": [[10.659, 9.756, 1.249], [6.464, 3.664, 7.253], [9.327, 6.483, 0.195], [5.777, 0.503, 5.266], [9.468, 0.828, 9.715], [7.158, 3.439, 10.461]], "Ti": [[0.582, 10.712, 7.066], [7.898, 6.77, 2.8], [4.073, 4.029, 1.662], [5.386, 9.478, 2.204], [10.428, 2.334, 2.114], [2.945, 0.974, 1.604], [2.19, 9.988, 9.752], [9.738, 3.151, 7.664], [3.809, 4.289, 8.937], [2.04, 9.12, 3.178], [0.201, 5.185, 6.04], [4.661, 0.688, 8.239], [4.222, 4.782, 5.302], [4.426, 7.9, 9.317], [4.419, 6.709, 3.135], [0.531, 5.367, 2.468]]}}, "run_times": ["melt and quench on the learned potential PET-MAD-S 1.6 (with VASP's single points, to correct its pressure), 6 runs (97 to 100 atoms): 4,938 to 10,208 s each on 4 vCPUs (AMD EPYC, Intel Xeon).", "r²SCAN+rVV10 relaxation in VASP, 6 runs (97 to 100 atoms): 317 to 8,327 s each on 16 vCPUs (AMD EPYC, Intel Xeon).", "r²SCAN response to a field in VASP, 4 runs (97 to 100 atoms): 1,441 to 2,931 s each on 16 vCPUs (AMD EPYC, Intel Xeon).", "r²SCAN+rVV10 force constants in VASP, 4 runs (97 to 100 atoms): 830 to 1,183 s each on 16 vCPUs (AMD EPYC, Intel Xeon).", "r²SCAN+rVV10 elastic constants in VASP, 6 runs (97 to 100 atoms): 899 to 2,507 s each on 16 vCPUs (AMD EPYC, Intel Xeon).", "HSE06 levels in VASP, 4 runs (97 to 100 atoms): 262 to 595 s each on 16 vCPUs (AMD EPYC, Intel Xeon).", "r²SCAN optical spectrum in VASP, 4 runs (97 to 100 atoms): 506 to 1,056 s each on 16 vCPUs (AMD EPYC, Intel Xeon)."]}